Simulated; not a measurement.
{"series": "1.5 guests per nm² at the asymmetric 52.2° boundary (3 -4 0)/(2 -11 10) (Σ75) of RuAl (CsCl type)", "what_changes": "the guest", "about": "These values are gathered from the members' own records, and the series may have further members that aren't given here. A pair of members is compared in the methods that have both. The methods disagree on it if two put it in opposite orders, each by more than any stated margin, and it's otherwise too close to tell if one is within that margin. Signs are counted likewise. A percentage is null where the mean size is within the margin. Agreement between methods doesn't show that they're right.", "quantities": [{"quantity": "the added specific resistance at 300 K, in fΩ m²", "methods_and_checks": ["Plane-wave DFT, of one flat boundary in a small repeat, which r²SCAN relaxed from learned potentials' proposals. Clean, it has about 1.3 fΩ m² in r²SCAN. A resistance is from the Landauer transmission, and leaves out the perfect crystals' ballistic one. We found no usable measurement of what a known amount of an impurity adds to a boundary's resistance. On elemental metals' clean boundaries this method missed its lab check, as in earlier studies, since real polycrystals resisted up to several times as much. These energies haven't been compared with measurements."], "members": [{"member": "Al in place of Ru", "note": "The added resistance includes any change of the host's own form, which wasn't told apart from the guests' effect.", "r²SCAN": 0.191, "PBEsol": 0.17, "LAK": 0.219}, {"member": "C", "r²SCAN": 0.184, "PBEsol": 0.178, "LAK": 0.189}, {"member": "O", "r²SCAN": 0.17, "PBEsol": 0.162, "LAK": 0.182}, {"member": "Ru in place of Al", "note": "The added resistance includes any change of the host's own form, which wasn't told apart from the guests' effect. Moments lower the guest's cell of the bulk by 0.44 eV in r²SCAN (with up to 1.4 μB), 0.11 eV in PBEsol (with up to 1.2 μB) and 0.19 eV in RPBE (with up to 1.3 μB). Every method finds them, so they may well be real. The energy takes that state, unrelaxed, but the structure and the resistance are those of the higher state without spin.", "r²SCAN": 0.027, "PBEsol": 0.021, "LAK": 0.032}], "agreement": {"margin": 0.02, "all methods": {"on_each_member's_sign": {"agree": 4, "disagree": 0}, "on_each_pair's_order": {"agree": 3, "disagree": 0, "too_close_to_tell": 3}}, "PBEsol against r²SCAN": {"on_each_member's_sign": {"agree": 4, "disagree": 0}, "on_each_pair's_order": {"agree": 3, "disagree": 0, "too_close_to_tell": 3}, "mean_difference": -0.0103, "mean_absolute_difference_as_percent_of_the_mean_size": 7.2, "mean_absolute_difference_in_changes_between_members_as_percent_of_their_mean_size": 9.3}, "LAK against r²SCAN": {"on_each_member's_sign": {"agree": 4, "disagree": 0}, "on_each_pair's_order": {"agree": 4, "disagree": 0, "too_close_to_tell": 2}, "mean_difference": 0.0125, "mean_absolute_difference_as_percent_of_the_mean_size": 8.7, "mean_absolute_difference_in_changes_between_members_as_percent_of_their_mean_size": 15.0}}}, {"quantity": "the segregation energy from the bulk, in eV for each guest, which favours the boundary if negative", "methods_and_checks": ["Plane-wave DFT, of one flat boundary in a small repeat, which r²SCAN relaxed from learned potentials' proposals. Clean, it has about 1.3 fΩ m² in r²SCAN. A resistance is from the Landauer transmission, and leaves out the perfect crystals' ballistic one. We found no usable measurement of what a known amount of an impurity adds to a boundary's resistance. On elemental metals' clean boundaries this method missed its lab check, as in earlier studies, since real polycrystals resisted up to several times as much. These energies haven't been compared with measurements."], "members": [{"member": "Al in place of Ru", "note": "The added resistance includes any change of the host's own form, which wasn't told apart from the guests' effect.", "r²SCAN": -1.22, "PBEsol": -1.24, "RPBE": -1.18}, {"member": "C", "r²SCAN": -1.5, "PBEsol": -1.45, "RPBE": -1.39}, {"member": "O", "r²SCAN": -1.82, "PBEsol": -1.86, "RPBE": -1.84}, {"member": "Ru in place of Al", "note": "The added resistance includes any change of the host's own form, which wasn't told apart from the guests' effect. Moments lower the guest's cell of the bulk by 0.44 eV in r²SCAN (with up to 1.4 μB), 0.11 eV in PBEsol (with up to 1.2 μB) and 0.19 eV in RPBE (with up to 1.3 μB). Every method finds them, so they may well be real. The energy takes that state, unrelaxed, but the structure and the resistance are those of the higher state without spin.", "r²SCAN": -0.47, "PBEsol": -0.79, "RPBE": -0.63}], "agreement": {"margin": 0.1, "all methods": {"on_each_member's_sign": {"agree": 4, "disagree": 0}, "on_each_pair's_order": {"agree": 6, "disagree": 0}}, "PBEsol against r²SCAN": {"on_each_member's_sign": {"agree": 4, "disagree": 0}, "on_each_pair's_order": {"agree": 6, "disagree": 0}, "mean_difference": -0.0825, "mean_absolute_difference_as_percent_of_the_mean_size": 8.6, "mean_absolute_difference_in_changes_between_members_as_percent_of_their_mean_size": 26.1}, "RPBE against r²SCAN": {"on_each_member's_sign": {"agree": 4, "disagree": 0}, "on_each_pair's_order": {"agree": 6, "disagree": 0}, "mean_difference": -0.0075, "mean_absolute_difference_as_percent_of_the_mean_size": 6.6, "mean_absolute_difference_in_changes_between_members_as_percent_of_their_mean_size": 20.1}}}]}